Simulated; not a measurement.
{"formula": "CsTlSiSeS2", "space_group": "C2/m", "property": "effective masses", "method": {"name": "r²SCAN+rVV10 without spin–orbit coupling or phonons, as the bare bands' conductivity masses, averaged over each edge's carriers at 300 K", "program": "The DFT code and BoltzTraP2 26.3.1", "known_error": "In our tests against HSE06 with spin–orbit coupling, r²SCAN's mean masses were 8% off for the electrons of 12 semiconductors and 13% off for the holes of nine, which were mostly too light."}, "notes": ["A carrier's mass is the harmonic mean over directions.", "The distance to the next band is the least at one k-point, among the states within 0.1 eV of the edge.", "Spin–orbit coupling on its heavy atoms can change the masses markedly.", "Coordinates of k are in the reciprocal axes of the conventional cell.", "The remaining notes are on the crystal's structure and ground state.", "The gap in r²SCAN+rVV10 is typically 20 to 30% too narrow, by our tests."], "values": {"electron_mass_mₑ": 1.1, "electron_masses_by_direction_mₑ": {"at 3° from [10−1]": 0.74, "along b": 1.1, "at 19° from [101]": 2.0}, "electron_density_of_states_mass_mₑ": 1.7, "effective_density_of_conduction_states_at_300_K_per_cm3": 5.8e+19, "conduction_bottom_at": "near k = (0, 0, 0.33)", "distance_to_the_next_conduction_band_eV": 0.81, "hole_mass_mₑ": 1.4, "hole_masses_by_direction_mₑ": {"along b": 0.55, "at 7° from c": 5.2, "at 7° from the normal to the bc plane": 7.0}, "hole_density_of_states_mass_mₑ": 4.0, "effective_density_of_valence_states_at_300_K_per_cm3": 2e+20, "valence_top_at": "zone-boundary point k = (0.5, 0.5, 0)", "distance_to_the_next_valence_band_eV": 0.02}, "structure": {"cell": {"a": 13.633, "b": 6.898, "c": 9.928, "beta": 128.33}, "sites": [["Cs", "4i", 0.2156, 0, 0.8385], ["Tl", "4i", 0.4057, 0, 0.6165], ["Si", "4i", 0.1152, 0, 0.1815], ["Se", "4i", 0.1166, 0, 0.4075], ["S", "4g", 0, 0.2333, 0], ["S", "4i", 0.2942, 0, 0.2511]], "relaxed_in": "r²SCAN+rVV10", "starting_structure": "a calculated one from the Open Quantum Materials Database"}, "ground_state": {"method": "r²SCAN+rVV10", "program": "dft", "energy_above_hull_meV_per_atom": 0, "magnetic_order": "none"}, "run_times": {"this_property": ["r²SCAN+rVV10 single point with band energies, 6 runs (12 atoms, 36 k-points): from 6 s (bands at 46 k-points) to 22 s (bands at 320 k-points) on 16 vCPUs, summing to 78 s.", "r²SCAN+rVV10 single point with band energies (12 atoms, 36 k-points, bands at 2 k-points): 15 s on 4 vCPUs (Intel Xeon).", "BoltzTraP2, band interpolation and Boltzmann transport (12 atoms, 3 bands, 699 irreducible k-points): 20 s on 4 vCPUs (AMD EPYC).", "Together these used 23 vCPU-minutes."]}}